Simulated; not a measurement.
{"property": "formation energy and charge levels of a defect in a 2D semiconductor or insulator", "host": "monolayer WSe₂ (2H) under 2% biaxial compression", "formula": "WSe2", "defect": "an adatom of F", "symbol": "F_ad", "series": ["Adatoms on monolayer WSe₂ under 2% biaxial compression, with what is put in changing", "F_ad in monolayer WSe₂, with the biaxial strain changing"], "method": "Plane-wave PAW DFT in our DFT code, on a free-standing monolayer that repeats only in its plane, with no symmetry and no vibrations. r²SCAN+rVV10 made 87 rough relaxations in a cell of 48 sites at one k-point, from different sites, remade bonds, random moves and net spins, and from the lowest neutral shapes among 120 relaxations in the learned potential PET-MAD and in another. r²SCAN+rVV10 relaxed the lowest few at each charge in the main cell of 108 sites at Γ, and HSE06, which has no dispersion here, relaxed the lowest few of those, and each charge's shape at the next. r²SCAN+rVV10 also tried HSE06's lowest. rev-vdW-DF2 relaxed only r²SCAN+rVV10's lowest, or failing that HSE06's. Each of these three functionals has its own lattice, which is strained and held. Forces were brought under 0.025 eV/Å. The charges from −2 to +2 were tried. The screened hybrid is a single point on HSE06's structure. It is r²SCAN with a share of exact exchange that follows the sheet's calculated screening, from 7% at short range to 100% at long range. Spin–orbit coupling is only in the values that name it, which are single points with any moment along the normal. Each listed charge's lowest state in the main cell was tested by our DFT code's search for lower electronic states. A charged cell is corrected to a lone defect by our own form of the dielectric-slab correction (after Komsa and others, Phys. Rev. X 4, 031044), with r²SCAN+rVV10's static polarisabilities and the far atoms' potentials.", "lab_check_and_known_error": "This kind missed its lab check for levels, sites and ionisation energies, and passed it for the type of doping. The levels were measured by tunnelling in Mo and W dichalcogenides on substrates, while these sheets are free, and are themselves uncertain by 0.1 to 0.35 eV. With spin–orbit shifts added, HSE06's one-electron levels missed 21 measured depths by 0.30 eV on average (14% of the gap, against a mark of 10%), mostly by being shallower, and ordered 87% of clearly different pairs rightly. Its charge transition levels missed 12 by 0.29 eV (15%), the screened hybrid's by 0.27 (14%), and both ordered only 55% rightly. HSE06 had the measured type of doping in 24 of 26 cases, and the site, shape or spin in 10 of 14, some of them measured on thicker crystals, and two hosts' ionisation energies missed by 3% on average. Before doubtful measurements were set aside those were 25 of 29, 10 of 15 and, for three hosts, 6%. No formation energy was checked against a measurement. In r²SCAN+rVV10, and mostly in Mo and W dichalcogenides, a cell about twice as large moved formation energies and levels by 0.02 eV on average (under 1% of the mean energy or gap), though a shallow carrier's can move by 0.2. In that functional VASP repeated 49 formation energies to 0.02 eV on average (0.7% of their mean size), and 99 levels to under 0.01 eV (0.3% of the gap). In 59 cases from across this kind, a search with three times the starts found an HSE06 state that was over 0.1 eV lower (4% of a typical gap) at 10 of 195 charges, by up to 0.85 eV, though at none in a Mo or W dichalcogenide.", "definitions": "A defect counts as named while its guests stay near their sites and no other atom leaves its own by most of a bond. Other defects of the same atoms, such as swaps, weren't searched in full. Charge transition levels are thermodynamic, between the lowest shapes and spins found at each charge, and include the weakly screened energy of charging a sheet in vacuum. Of the band gaps, only the screened hybrid's and G₀W₀'s have that energy too, so a level just beyond another method's edge (a negative depth) can be inside a free sheet's gap. The screened hybrid's depths can be a few tenths of an eV too large, as its gap is mostly wider than G₀W₀'s and lacks spin–orbit coupling. A substrate or a dielectric would narrow the gap, and make donors and acceptors shallower. A carrier spreads over the cell if its mean weight on the outer half of the atoms is over 60% of that on all. A charge that is only such a carrier isn't counted, and a method that doesn't hold a charge has no value for its levels. A defect that is positive at mid-gap acts as a donor, and one that is negative as an acceptor, while a neutral one may still be a deep trap. There two charges are given where a level lies within 0.1 eV, and a neutral defect's spread carrier counts as given up. The screening length is 2π times the in-plane polarisability. One-electron levels are Kohn–Sham eigenvalues above that method's valence band, aligned by the far atoms with no charge correction. They're among the ten bands on either side of the last filled one, less those that spread over the cell. Without spin or spin–orbit coupling each holds two electrons. HSE06's solid reservoirs have r²SCAN+rVV10's cells, which are scaled to its own minimum unless they hold layers, chains or molecules. In a limit that is rich in one of the host's elements, the monolayer sets the other's, and no further compound is considered. A method in which the monolayer is unstable against its elements has no such limits. Heights count from the bent sheet, and nearest atoms are in Å from the defect's middle, with z along the normal. Moments are Hirshfeld's. A small v is a vacancy.", "notes": ["F_ad(0) ended with another shape in rev-vdW-DF2 than it started with.", "At the charge +2, r²SCAN+rVV10 didn't hold a further hole at the defect.", "At the charge -2, r²SCAN+rVV10 didn't hold a further electron at the defect.", "In HSE06 the charge +1 is stable over less than 0.15 eV, which is within the method's error."], "host_values": {"lattice_constants_Å": {"HSE06": [3.221], "r²SCAN+rVV10": [3.233], "rev-vdW-DF2": [3.238]}, "bonds_in_HSE06_Å": {"W–Se": [2.51]}, "band_gap_eV": {"HSE06": 2.15, "screened hybrid": 2.67, "r²SCAN+rVV10": 1.77, "rev-vdW-DF2": 1.55, "r²SCAN+rVV10 with spin–orbit coupling": 1.42}, "valence_band_from_the_vacuum_eV": {"HSE06": -5.4, "screened hybrid": -5.7, "r²SCAN+rVV10": -5.26, "rev-vdW-DF2": -5.24, "r²SCAN+rVV10 with spin–orbit coupling": -5.03}, "static_screening_length_in_r²SCAN+rVV10_Å": 43.5, "formation_energy_eV_per_formula_unit": {"HSE06": -1.9, "r²SCAN+rVV10": -1.58, "rev-vdW-DF2": -1.44}}, "formation_energy_when_neutral_eV": {"caution": "Some of these results are doubtful; see the notes after them.", "from F₂ gas": {"HSE06": -0.39, "r²SCAN+rVV10": -0.66, "rev-vdW-DF2": -0.8}, "notes_on_the_results": {"caution": ["In rev-vdW-DF2 a carrier spreads over the cell, unlike in HSE06."]}}, "energy_released_as_the_free_neutral_atom_joins_the_sheet_eV": {"HSE06": 1.16, "r²SCAN+rVV10": 1.52, "rev-vdW-DF2": 1.98}, "charge_with_the_Fermi_level_at_mid_gap": {"HSE06": "-1", "screened hybrid": "-1", "r²SCAN+rVV10": "-1", "rev-vdW-DF2": "-1"}, "charges_stable_within_the_gap": {"HSE06": [1, 0, -1], "screened hybrid": [1, 0, -1]}, "charge_transition_levels": [{"transition": "(+1/0)", "caution": "Some of these results are doubtful; see the notes after them.", "from_the_vacuum_eV": {"HSE06": -5.36, "screened hybrid": -5.46, "r²SCAN+rVV10": -5.45, "rev-vdW-DF2": -5.6, "r²SCAN+rVV10 with spin–orbit coupling": -5.46}, "above_the_valence_band_eV": {"HSE06": 0.04, "screened hybrid": 0.24, "r²SCAN+rVV10": -0.18, "rev-vdW-DF2": -0.37, "r²SCAN+rVV10 with spin–orbit coupling": -0.43}, "below_the_conduction_band_eV": {"HSE06": 2.11, "screened hybrid": 2.42, "r²SCAN+rVV10": 1.95, "rev-vdW-DF2": 1.91, "r²SCAN+rVV10 with spin–orbit coupling": 1.85}, "notes_on_the_results": {"caution": ["In rev-vdW-DF2 a carrier spreads over the cell, unlike in HSE06."]}}, {"transition": "(0/-1)", "caution": "Some of these results are doubtful; see the notes after them.", "from_the_vacuum_eV": {"HSE06": -4.74, "screened hybrid": -4.76, "r²SCAN+rVV10": -4.77, "rev-vdW-DF2": -4.81, "r²SCAN+rVV10 with spin–orbit coupling": -4.74}, "above_the_valence_band_eV": {"HSE06": 0.67, "screened hybrid": 0.94, "r²SCAN+rVV10": 0.5, "rev-vdW-DF2": 0.43, "r²SCAN+rVV10 with spin–orbit coupling": 0.28}, "below_the_conduction_band_eV": {"HSE06": 1.48, "screened hybrid": 1.73, "r²SCAN+rVV10": 1.27, "rev-vdW-DF2": 1.12, "r²SCAN+rVV10 with spin–orbit coupling": 1.14}, "notes_on_the_results": {"caution": ["In rev-vdW-DF2 a carrier spreads over the cell, unlike in HSE06."]}}], "agreement_of_the_methods": "HSE06, r²SCAN+rVV10 and rev-vdW-DF2 agree on the sign of the formation energy from the elements, and span 0.41 eV, or 51% of the largest. HSE06, screened hybrid, r²SCAN+rVV10 and rev-vdW-DF2 agree on its charge at mid-gap. From the vacuum, the 4 functionals' (+1/0) levels span 0.24 eV, or 11% of HSE06's gap. From the vacuum, the 4 functionals' (0/-1) levels span 0.07 eV, or 3% of HSE06's gap.", "states": [{"charge": 1, "method": "HSE06", "net_spin_μB": 0, "structure": "One F lies 1.51 Å beyond the sheet's outer plane of atoms, in line with a site of Se along the normal, with 1 Se at 1.75 Å.", "Bader_charges_e": ["F -0.60"], "one_electron_levels_in_the_gap_eV": {"HSE06": ["1.27: empty, 50% on Se, 33% on W, 16% on F"], "r²SCAN+rVV10 with spin–orbit coupling": ["0.51 (×2): empty"]}, "charge_correction_eV": 0.75, "nearest_atoms": ["F 0.00 0.00 3.19", "Se 0.00 0.00 1.44", "Se -1.62 2.82 1.71", "Se -3.26 -0.01 1.71", "Se 1.62 2.83 1.71", "Se -1.63 -2.82 1.71", "Se 1.64 -2.82 1.71", "Se 3.26 -0.01 1.71", "W -1.69 0.98 0.01", "W 0.00 -1.96 0.01", "W 1.70 0.98 0.01"]}, {"charge": 0, "method": "HSE06", "net_spin_μB": 1, "structure": "One F lies 1.78 Å beyond the sheet's outer plane of atoms, leaning from its nearest atom, with 1 Se at 2.00 Å.", "largest_moments_μB": ["F 0.31", "Se 0.25", "W 0.25"], "Bader_charges_e": ["F -0.60"], "one_electron_levels_in_the_gap_eV": {"HSE06": ["0.90: down, empty, 41% on Se, 35% on W, 24% on F"], "r²SCAN+rVV10 with spin–orbit coupling": ["0.19: empty"]}, "nearest_atoms": ["F 0.00 0.00 3.47", "Se -0.77 0.45 1.69", "Se 0.83 -2.34 1.70", "Se 2.44 0.46 1.70", "Se 0.81 3.26 1.70", "Se -2.41 -2.33 1.70", "W -0.79 -1.40 0.02", "W 0.82 1.38 0.02"], "next_states_found": [{"higher_by_eV": {"HSE06": 0.18}, "net_spin_μB": 1, "structure": "One F lies 1.68 Å beyond the sheet's outer plane of atoms, in a hollow, with 3 Se at 2.49 (×2) and 2.51 Å. No covalent bond's length joins the F to the sheet."}]}, {"charge": -1, "method": "HSE06", "net_spin_μB": 0, "structure": "One F lies 1.75 Å beyond the sheet's outer plane of atoms, in a hollow, with 3 Se at 2.54 Å. No covalent bond's length joins the F to the sheet.", "Bader_charges_e": ["F -0.80"], "one_electron_levels_in_the_gap_eV": {"HSE06": [], "r²SCAN+rVV10 with spin–orbit coupling": []}, "charge_correction_eV": 0.91, "nearest_atoms": ["F 0.00 0.00 3.44", "Se 1.60 0.93 1.71", "Se 0.00 -1.85 1.71", "Se -1.61 0.93 1.71", "W 1.60 -0.92 0.01", "W -1.60 -0.92 0.01", "W 0.00 1.85 0.01"]}], "run_times": ["r²SCAN+rVV10 single point in our DFT code (48 atoms): 22 s on 4 vCPUs (AMD EPYC).", "r²SCAN+rVV10 rough relaxations of the search, up to eight in turn, in our DFT code, 16 runs (49 atoms): 158 to 12,550 s each on 4 vCPUs (AMD EPYC, AMD EPYC 9755, Intel Xeon).", "relaxations with a learned potential, and not DFT (49 atoms): 8 s on one shared H100.", "relaxations with the learned potential PET-MAD, and not DFT (49 atoms): 151 s on 16 vCPUs (AMD EPYC).", "r²SCAN+rVV10 single point in our DFT code, 5 runs (108 to 109 atoms): 47 to 354 s each on 16 vCPUs (AMD EPYC, Intel Xeon).", "r²SCAN+rVV10 relaxation in our DFT code, 8 runs (109 atoms): 105 to 744 s each on 16 vCPUs (AMD EPYC, Intel Xeon).", "HSE06 single point in our DFT code (108 atoms): 577 s on 16 vCPUs (AMD EPYC 9755).", "HSE06 relaxation in our DFT code, 8 runs (109 atoms): 15 to 37 s each on one H100.", "HSE06 search for a lower electronic state in our DFT code, 3 runs (109 atoms): 57 to 66 s each on one H100.", "r²SCAN+rVV10 search for a lower electronic state in our DFT code, 4 runs (109 atoms): 233 to 968 s each on 16 vCPUs (AMD EPYC, Intel Xeon).", "screened hybrid single point in our DFT code (108 atoms): 33 s on one H100.", "screened hybrid single point with a search for a lower electronic state in our DFT code, 3 runs (109 atoms): 52 to 129 s each on one H100.", "rev-vdW-DF2 single point in our DFT code (108 atoms): 48 s on 16 vCPUs (Intel Xeon).", "rev-vdW-DF2 relaxation with a search for a lower electronic state in our DFT code, 3 runs (109 atoms): 62 to 614 s each on 16 vCPUs (AMD EPYC, Intel Xeon).", "r²SCAN+rVV10 spin–orbit single point in our DFT code (108 atoms): 20 s on one H100.", "r²SCAN+rVV10 spin–orbit single point with a search for a lower electronic state in our DFT code, 3 runs (109 atoms): 24 to 53 s each on one H100."]}